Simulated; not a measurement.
{"formula": "NbPd12Sn3", "space_group": "P4/mmm", "property": "orbital make-up of the electronic states", "method": {"name": "r²SCAN, with Löwdin's projections of the states", "program": "our DFT code", "known_error": "In our tests on 61 crystals, our DFT code and VASP agreed within 0.05 eV on a centre and 1 point on a share nine times in ten, but another choice of orbitals often changes a share by 10 to 60% of itself, and typically moves a centre by 0.1 eV, or by 0.3 for an early metal's d and 0.7 for a metal's p."}, "notes": ["Our DFT code projects the states on free atoms' orbitals, made orthogonal by Löwdin's method, and our own script averages over energy, so counts and shares are approximate.", "A shell's centre is the mean energy of the middle 80% of its filled states, over all its element's atoms, and its marks are the means around their 10% and 90% points. Its count includes its share of the bonds, so a formally empty shell has one too.", "Energies are from the Fermi level, and states are counted down to −12 eV, or −17 for Nb 4d, Sn 5s and Sn 5p. A shell may have gaps between its marks, so its centre is a mean and needn't be a level. Weight in a distant band can pull a mark far out, and the centre too.", "Densities of states are of both spins, and are converged to about 5%, except beside narrow peaks and in dips. Those at the Fermi level are averaged over about 0.1 eV, so beside a steep edge they take in its tail.", "The rest of the states lies in shells that aren't named, such as most elements' outer s, or in no orbital, as between the atoms. Most metals' empty p shells aren't projected on, so their neighbours' counts and shares take in part of that weight.", "These states are calculated without spin–orbit coupling, which would split Sn 5p."], "values": {"filled_shells": {"Nb 4d": {"electrons_per_atom": 3.9, "centre_eV": -3.65, "lower_mark_eV": -5.8, "upper_mark_eV": -1.1}, "Pd 4d": {"electrons_per_atom": 9.3, "centre_eV": -3.32, "lower_mark_eV": -5.3, "upper_mark_eV": -1.5}, "Sn 5s": {"electrons_per_atom": 1.4, "centre_eV": -7.99, "lower_mark_eV": -9.9, "upper_mark_eV": -1.5}, "Sn 5p": {"electrons_per_atom": 2.4, "centre_eV": -4.52, "lower_mark_eV": -6.2, "upper_mark_eV": -1.3}}, "states_at_the_fermi_level_per_eV_per_atom": 0.19, "mean_states_per_eV_per_atom_in_ranges_from_the_fermi_level": {"−1.5 to 0 eV": 0.58, "−0.3 to 0 eV": 0.16, "0 to 0.3 eV": 0.44, "0 to 1.5 eV": 0.6}, "shares_at_the_fermi_level_percent": {"Pd 4d": 48, "Sn 5p": 28, "Nb 4d": 16, "Sn 5s": 1, "the rest": 8}, "states_at_the_fermi_level_per_eV_per_atom_of_its_element": {"Nb 4d": 0.46, "Pd 4d": 0.12, "Sn 5s": 0.007, "Sn 5p": 0.28}}, "structure": {"cell": {"a": 3.982, "c": 15.977}, "sites": [["Nb", "1a", 0, 0, 0], ["Pd", "1c", 0.5, 0.5, 0], ["Pd", "1d", 0.5, 0.5, 0.5], ["Pd", "2h", 0.5, 0.5, 0.2456], ["Pd", "4i", 0, 0.5, 0.1186], ["Pd", "4i", 0, 0.5, 0.3738], ["Sn", "1b", 0, 0, 0.5], ["Sn", "2g", 0, 0, 0.2519]], "relaxed_in": "r²SCAN", "starting_structure": "a calculated one from the Alexandria database"}, "ground_state": {"method": "r²SCAN", "program": "our DFT code", "energy_above_hull_meV_per_atom": 1, "magnetic_order": "none"}, "notes_on_the_results": {"notes": ["Within 1.5 eV of the Fermi level the density of states, per eV and atom and averaged over about 0.1 eV, is highest (1.09) at −1.05 eV. Within 1.5 eV of the Fermi level it is lowest (0.15) at −0.15 eV."]}, "run_times": {"this_property": ["Our DFT code, r²SCAN single point with density of states (16 atoms, 243 k-points, 1,445-point k-mesh for the density of states): 90 s on 16 vCPUs (Intel Xeon)."]}}